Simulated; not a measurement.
{"formula": "LuSb2O4I", "space_group": "P4/mmm", "property": "refractive index and optical absorption", "method": {"name": "r²SCAN with spin–orbit coupling, by independent particles, with the shift that would give HSE06's gap without the coupling, and without excitons, local fields or phonons", "program": "dft", "known_error": "In our tests it missed 15 measured gaps of compounds of Tl, Pb or Bi by 0.4 eV on average, mostly too low, and eight refractive indices were 4% too high."}, "notes": ["Each transition is smeared by 0.1 eV, which limits how well an onset is placed.", "r²SCAN puts lutetium's filled 4f level too high, so it may form the valence top here or mix into it, where a real crystal's doesn't.", "The onsets share the error of HSE06's gap. In our tests on 31 oxides and halides of Zn, Cd, Ga, In, Ge, Sn or Sb, HSE06's gap was nearly always narrower than the measured one, by 0.55 eV on average.", "The remaining notes are on the crystal's structure and ground state.", "With spin–orbit coupling a gap in r²SCAN is usually too narrow, so it needn't be nearer the real one than the gap without."], "caution": "Some of these results are doubtful; see the notes after them.", "values": {"refractive_index_at_long_wavelengths": 2.61, "electronic_permittivity": 6.82, "refractive_index_at_589_nm": 2.93, "refractive_index_at_589_nm_by_polarisation": {"across c": 2.95, "along c": 2.89}, "birefringence_at_long_wavelengths": 0.101, "birefringence_at_589_nm": 0.058, "abbe_number": null, "onset_of_direct_absorption_at_1_per_μm_eV": 1.85, "onset_above_band_gap_eV": 0.53, "onset_of_direct_absorption_at_10_per_μm_eV": 2.6, "direct_absorption_at_589_nm_per_μm": 2.1, "efficiency_of_an_ideal_solar_cell_0.5_μm_thick_by_direct_absorption_percent": 16.8}, "structure": {"cell": {"a": 3.79, "c": 9.497}, "sites": [["Lu", "1a", 0, 0, 0], ["Sb", "2h", 0.5, 0.5, 0.2525], ["O", "4i", 0, 0.5, 0.1429], ["I", "1b", 0, 0, 0.5]], "relaxed_in": "r²SCAN", "starting_structure": "a calculated one from the Alexandria database"}, "ground_state": {"method": "r²SCAN", "program": "dft", "energy_above_hull_meV_per_atom": 19, "magnetic_order": "none"}, "notes_on_the_results": {"notes": ["Every transition is moved up by 0.44 eV, which without the coupling would make the least direct gap 2.09 eV, as in HSE06. The coupling narrows r²SCAN's least direct gap by 0.36 eV, to 1.29 eV, which the shift makes 1.73 eV. It narrows r²SCAN's band gap by 0.12 eV, and the same change turns the 1.44 eV in HSE06 into 1.32 eV.", "Some polarisation reaches 1 per μm at 1.80 eV, and at 2.17 eV all of them do, a spread of 0.38 eV. By axis, it is first reached at 1.80 eV across c and 2.17 eV along c.", "Up to 9 eV, the mean ε₂, smoothed by 0.1 eV, has peaks of 6.0 at 4.1 eV and 8.9 at 5.4 eV.", "Light of 589 nm lies above the direct gap, so the index there is the real part of a complex one, which we haven't tested and which can change fast with the wavelength. The mean index rises by 0.2695 from 656 to 486 nm, for an Abbe number of 7.2, which doesn't count, since the crystal absorbs at or near those wavelengths.", "Sunlight (AM1.5G) offers 35.5 mA/cm² above the band gap of 1.32 eV, of which a film 500 nm thick on a mirror, with no reflection at its front, absorbs 18.2 by direct transitions. With only the radiative loss of a perfect absorber with that gap, a film's efficiency would be 16.8%. With so indirect a gap a real film also absorbs with a phonon's help, as silicon does, and could be far more efficient.", "Without the coupling, by the same functional and shift, absorption would reach 1 per μm at 2.14 eV, which is 0.70 eV above its band gap of 1.44 eV; the spread between polarisations would be 0.28 eV; at 589 nm the absorption would be 0.49 per μm and the index 2.91; a film's efficiency would be 11.9%.", "The remaining notes are on the crystal's structure and ground state.", "At its size, the gap in r²SCAN is typically 20 to 40% too narrow, by our tests, and can be under half the real one."]}, "run_times": {"this_property": ["r²SCAN single point, 2 runs (8 atoms): 9 s (72 k-points) and 18 s (294 k-points) on 4 vCPUs (Intel Xeon).", "HSE06 single point with band energies (8 atoms, 147 k-points, bands at 3 k-points): 12 s on 16 vCPUs (Intel Xeon).", "r²SCAN+SOC single point with band energies (8 atoms, 72 k-points, with a search for the band edges over many further k-points): 12 s on 16 vCPUs (Intel Xeon).", "r²SCAN+SOC single point with independent-particle optics (8 atoms, 324 k-points, 20,736-point k-mesh for the optics, 164 bands): 9.6 min on 16 vCPUs (Intel Xeon).", "r²SCAN single point with independent-particle optics (8 atoms, 324 k-points, 20,736-point k-mesh for the optics, 82 bands): 81 s on 16 vCPUs (Intel Xeon).", "r²SCAN single point with independent-particle optics (8 atoms, 128 k-points, 82 bands, k·p interpolation between the k-points): 79 s on 4 vCPUs (Intel Xeon).", "Together these used 3.1 vCPU-hours."]}}